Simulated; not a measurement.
{"formula": "ZnSiN2", "space_group": "Pna2_1", "property": "electronic permittivity and Born charges", "method": {"name": "HSE06 perturbation theory, with the ions held, on the structure from r²SCAN", "program": "dft", "known_error": "In our tests of HSE06 on 19 crystals without moments, the electronic permittivity was typically 2% from the measured one, and at worst 35% too low."}, "notes": ["The indices and the reflectance, at normal incidence, hold well below the gap and above the vibrations, and the polarisability is by Clausius and Mossotti's relation. A single permittivity is a mean over directions, and the single index and the reflectance follow from the mean electronic permittivity. The principal indices are listed lowest first, and the birefringence is their spread.", "Tensors have x along a and y in the plane of a and b, and a Born tensor is that of the atom at its site's listed position, with a row for each direction of the field. An element's sites are numbered in the structure's order.", "The structure's stability wasn't tested in HSE06.", "The remaining notes are on the crystal's structure and ground state.", "The gap in r²SCAN is typically 20 to 30% too narrow, by our tests."], "structure": {"cell": {"a": 5.235, "b": 6.254, "c": 5.022}, "sites": [["Zn", "4a", 0.0837, 0.1245, 0], ["Si", "4a", 0.0727, 0.6251, 0.0009], ["N", "4a", 0.0555, 0.5988, 0.3468], ["N", "4a", 0.1077, 0.1519, 0.4055]], "relaxed_in": "r²SCAN", "starting_structure": "a calculated one from the Materials Project"}, "values": {"electronic_permittivity": 4.61, "refractive_index": 2.15, "principal_refractive_indices": [2.128, 2.151, 2.164], "birefringence": 0.036, "reflectance_below_the_gap": 0.133, "electronic_polarisability_Å3_per_formula_unit": 5.36, "electronic_permittivity_tensor": [[4.53, 0, 0], [0, 4.63, 0], [0, 0, 4.68]], "born_charges_e": [{"site": "Zn", "mean": 1.99, "tensor": [[1.9, 0.02, -0.04], [0.03, 2.01, 0], [-0.03, 0.02, 2.08]]}, {"site": "Si", "mean": 3.23, "tensor": [[3.26, 0.04, 0.05], [0.01, 3.16, 0.04], [0, -0.03, 3.28]]}, {"site": "N1", "mean": -2.61, "tensor": [[-2.25, -0.13, 0.1], [-0.2, -2.59, 0.29], [0.1, 0.3, -3.0]]}, {"site": "N2", "mean": -2.61, "tensor": [[-2.91, 0.3, -0.07], [0.32, -2.58, -0.17], [-0.08, -0.12, -2.36]]}]}, "measured": ["Measured on ZnSiN2 (Pna21): refractive index 2.18 (film, at 676.4 nm, in the basal plane, TM guided mode, assumed to be n_y).", "Measured on ZnSiN2 (Pna21): refractive index 2.179 (film, at 676.4 nm, in the basal plane, TE min guided mode, assumed to be n_x).", "Measured on ZnSiN2 (Pna21): refractive index 2.205 (film, at 676.4 nm, along c, TE max guided mode, assumed to be n_z)."], "ground_state": {"method": "r²SCAN", "program": "dft", "energy_above_hull_meV_per_atom": 0, "magnetic_order": "none"}, "notes_on_the_results": {"notes": ["The field's k-mesh was a little too coarse. So the response is corrected by two thirds of the change that r²SCAN shows from that mesh to a converged one, since HSE06's electronic permittivity changed by about that share in our tests. Uncorrected, its mean is 4.59."]}, "run_times": {"this_property": ["HSE06 single point (16 atoms, 3×3×3 k-mesh): 38 s on 16 vCPUs (AMD EPYC).", "HSE06 DFPT permittivity and Born charges with their ground state (16 atoms, 3×3×3 k-mesh): 7.1 min on 16 vCPUs (AMD EPYC).", "r²SCAN DFPT permittivity and Born charges with their ground state (16 atoms, 3×3×3 k-mesh): 60 s on 4 vCPUs (AMD EPYC).", "r²SCAN DFPT permittivity and Born charges with their ground state (16 atoms, 72 k-points, 288-point k-mesh for the field's response in a reduced basis): 98 s on 16 vCPUs (Intel Xeon).", "Together these used 2.6 vCPU-hours."]}}